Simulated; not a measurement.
{"formula": "Cr3Ni5", "space_group": "Cmmm", "property": "magnetocrystalline anisotropy and orbital moments", "method": {"name": "r²SCAN with spin–orbit coupling, in the projected form, by second variation, summed by tetrahedra", "program": "dft", "known_error": "On 20 ferromagnetic metals in our tests, given their measured structures and orders, it had the measured easy direction for 16 and the anisotropy constant within a factor of two for 10, but another order can reverse its sign. r²SCAN has no unique form for spins that can tilt. On 60 random magnets with small cells, in the DFT code but with smearing, older PAW data and coarser k-meshes, the spin–orbit part in its multicollinear form, which we trust less, differed from the projected form's by a median of 21%, and had the other sign for 6. In the projected form, second variation came within 10% of self-consistent runs for 56 of the 58 of those that had both."}, "notes": ["The anisotropy is for 0 K, and includes the dipolar energy. We haven't tested the orbital moments against measurements.", "The remaining notes are on the crystal's structure and ground state.", "r²SCAN puts the magnetic metals Cr, Fe and Co too low in energy beside many of their compounds, so one that has been made can seem unstable, most of all where that element is among its competing phases.", "r²SCAN can give a metal moments that are too large, or that the real one lacks, and can choose the wrong order.", "r²SCAN's large moments on Cr made several metals' volumes over 5% too large in our tests."], "caution": "Some of these results are doubtful; see the notes after them.", "values": {"anisotropy_constant_MJ_per_m3": 0.068, "anisotropy_energy_meV_per_magnetic_atom": 0.0097, "easy_axis": "a", "hard_axis": "b", "direction_is_clear_of_the_k_point_error": false, "spin_magnetisation_T": 0.58, "orbital_moments_μB": {"spins along a": {"Cr2": 0.003, "Ni1": 0.023, "Ni2": 0.006, "Ni3": 0.02}, "spins along c": {"Cr2": 0.0, "Ni1": 0.027, "Ni2": 0.014, "Ni3": 0.009}}}, "structure": {"cell": {"a": 7.112, "b": 7.225, "c": 3.537}, "sites": [["Cr", "2a", 0, 0, 0], ["Cr", "4h", 0.252, 0, 0.5], ["Ni", "2b", 0.5, 0, 0], ["Ni", "4e", 0.25, 0.25, 0], ["Ni", "4j", 0, 0.2538, 0.5]], "relaxed_in": "r²SCAN", "starting_structure": "a calculated one from the Alexandria database"}, "ground_state": {"method": "r²SCAN", "program": "dft", "energy_above_hull_meV_per_atom": 34, "magnetic_order": "ferrimagnetic"}, "notes_on_the_results": {"notes": ["In the calculated order, spins are parallel out to 2.50 Å, and opposed in all of the Cr1–Cr2 pairs at 2.52 Å and in none of the Cr2–Cr2 pairs at 3.53 Å. That leaves out the Ni atoms with smaller moments. An element's sites are numbered as they come in the structure. The real crystal's pattern can be another.", "Spin–orbit coupling is added to the collinear state by second variation. In r²SCAN the spin moments within atomic spheres are Cr1 −2.55, Cr2 2.58, Ni1 0.57, Ni2 0.34, Ni3 0.38 μB. The magnetic atoms are taken to be those of Cr1, Cr2 and Ni1.", "The easiest direction comes out as a. Spins along c cost 0.0097 meV per magnetic atom more, and along b, the hardest, 0.0221. The barrier between the first two is K = 0.068 MJ/m³, to within about 0.041 from the k-points and how they are summed. K is too near its error, so which direction is easier isn't settled.", "In meV per magnetic atom, the energy along c less that along a is made of +0.0067 from spin–orbit coupling in second variation with smearing, +0.0099 from removing the smearing and −0.0070 from the dipolar fields between the atoms (without a sample's shape). Half the change in each element's spin–orbit energy is Cr −0.0225, Ni +0.0276. That splits what two elements cause together equally between them, and would add up to the first part if second order were exact. The shares leave out what removing the smearing adds, so they are at best a rough guide to which element causes the anisotropy.", "Orbital moments are means over a site's atoms, projected on orthogonalised (Löwdin) atomic orbitals, in second variation, and positive where parallel to the atom's spin.", "The anisotropy field 2|K|/M would be 0.295 T and the hardness 0.50, but no field, magnetic hardness or energy product is given as a value, since K's sign isn't settled.", "The elements' parts nearly cancel, so second variation may be far off a self-consistent result.", "The dipolar part is summed over the spin density of the run without spin–orbit coupling. It leaves out each atom's field on itself, taking an atom to be all the points that lie nearest to it.", "In its projected form, r²SCAN sees the spin density only along the direction that is being tested, so a tilt of the spins away from that direction has no exchange field.", "The finest k-mesh has 3,456 points. The directions' energies are summed on it by tetrahedra, which have no smearing but converge more slowly with the k-mesh. The density, the spin and orbital moments and the elements' shares have a Gaussian smearing of 0.1 eV. The PAW data and the cutoff, of 528 eV, are the defaults of the DFT code."]}, "run_times": {"this_property": ["r²SCAN single point (8 atoms, 432 k-points, spin-polarised): 26 s on 4 vCPUs (Intel Xeon).", "NumPy and SciPy, dipolar sum over the spin density: 4 s on 4 vCPUs (Intel Xeon).", "r²SCAN single point with force-theorem magnetic anisotropy, continued from the converged state (8 atoms, 432 k-points, 3,456-point k-mesh for the non-self-consistent bands, spin-polarised): 3.5 min on 4 vCPUs (Intel Xeon).", "Together these used 16 vCPU-minutes."]}}